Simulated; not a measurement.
{"film": "amorphous LaAlO₃", "guest": "W", "method": "Plane-wave PAW DFT in our DFT code, at Γ, in fixed periodic cells with one added atom of the guest. Many starts were proposed by a learned potential, and r²SCAN found every structure here, with a cutoff of 330 eV, coarse grids and a held total spin. Energies are single points at those structures, with a free spin and the program's search for lower electronic states, in r²SCAN, r²SCAN+rVV10 and PBEsol at 570 eV, and in HSE06 and DD-PBE0 at 510 eV. (The cutoffs are smooth, and the program's warnings quote their upper ends, 10% higher.) Another method may prefer another site, spin or path than r²SCAN's. DD-PBE0 is PBE0 with 1/ε∞ of exact exchange, here 0.29. A full shell with a wide gap was tested for a magnetic state only in r²SCAN. There is no spin–orbit coupling, and no thermal or zero-point term. A cell's highest filled and lowest empty Kohn–Sham levels are given where they lie at the guest, shifted for its images, which can put them outside the gap.", "cells": "The film is modelled by 6 periodic cells, with no surface, which were chosen from 8 for a low energy and a wide gap. First the learned potential PET-MAD-S 1.6 quenched them from the melt at a median rate of about 60 K/ps, with springs to keep hot anions from pairing. r²SCAN, in an earlier build of our DFT code, then aged each by keeping whichever of over 100 local disturbances lowered it, and r²SCAN+rVV10 relaxed it to zero stress. This record uses 2 of them.", "check_against_measurements": "We found no measured energy of solution or charge level to check these against. Ten ions' bonds in silica, two silicate glasses and As₂Se₃ were a mean of 3.7% from those in X-ray absorption, and mostly too long, which missed our mark of 3%. The measured ions have compensating charges nearby, which these lack, and six are in a glass of another composition.", "known_errors": "Cells scatter by a median 0.14 eV, and in 10 trials another seed's first search moved the stablest energy by a mean of 0.15 eV (each about 6% of a typical one), and at worst by 0.65 eV. In cells four times as large, 9 energies at charge +1 moved by a mean of 0.02 eV (about 1%), 16 at +2 by 0.10 eV (2%), and 10 at higher charges by 0.25 eV (5%), and at worst by 0.53 eV. About a tenth of charged sites have a potential that is centred away from the guest, and can be further off. VASP's r²SCAN, at the same structures, differed from 21 energies of solution by a mean of 0.04 eV (1.5%). A search twice as hard found a site over 0.1 eV lower for 16 of 81 charges, and ended that much higher for 3. Real films have rarer and deeper sites, and other defects, than a few small cells do, and their density may differ.", "film_alone": {"atoms_in_a_cell": {"Al": 21, "La": 21, "O": 63}, "density_g_per_cm3": 4.99, "r²SCAN_permittivity_at_Γ_as_a_median_of_three_cells": {"static": 16.14, "optical": 3.48}, "gap_at_Γ_eV": {"r²SCAN": 4.15, "r²SCAN+rVV10": 4.06, "PBEsol": 3.61, "HSE06": 5.2, "DD-PBE0": 6.3}}, "definitions": "An energy of solution is that of moving one atom from its own crystal (bcc W, relaxed in each semilocal method on a dense mesh), or from the vacuum, to the lowest site found in a cell. Any electrons go to or from the middle of that method's gap. A real contact sets another Fermi level, and each eV higher adds the charge × 1 eV, so a negative energy needn't mean that the metal dissolves. A charge is the whole cell's, and needn't be the guest's oxidation state. Its images are corrected by Kumagai and Oba's scheme. Charges from 0 to +6 were tried. A learned potential relaxed over 100 starts in a cell, in its voids and its bonds, and at each charge r²SCAN relaxed the lowest few and some others. In cell 1 r²SCAN also started from low sites found there for Fe, Ru and Zn. In cell 2 r²SCAN also started from low sites found there for Ti, Ir and Fe. The guest replaces no atom, so a slow reaction with the film could end lower. A charge has values only if r²SCAN leaves no loose electron, hole or spin in the film in at least half of the cells, though the film's own bonds may take up or give a pair of electrons. A level under 0 or over the gap lies in a band. Two of the film's atoms count as bonded up to 0.33 Å over their covalent radii's sum, unless both are Si, Ge, B or P and they share two or more N, O or C neighbours. A bond is listed as broken or made only if their distance also changes by over 0.5 Å, and a metal's contacts with metals, Si or Ge aren't listed.", "stablest_charge_at_mid-gap": {"r²SCAN": "+4", "r²SCAN+rVV10": "+4", "PBEsol": "+5", "HSE06": "+5", "DD-PBE0": "+5"}, "its_mean_energy_of_solution_eV": {"from_its_crystal": {"r²SCAN": 1.31, "r²SCAN+rVV10": 1.06, "PBEsol": 1.2}, "from_the_free_atom": {"r²SCAN": -6.62, "r²SCAN+rVV10": -7.29, "PBEsol": -7.94, "HSE06": -7.04, "DD-PBE0": -7.33}}, "references'_moments_μB": {"the_free_atom": 6.0}, "mean_charge_levels_over_the_valence_edge_eV": {"r²SCAN": {"+6/+5": 1.39, "+5/+4": 1.95, "+4/+3": 2.63, "+3/+2": 2.71, "+2/0": 3.36}, "r²SCAN+rVV10": {"+6/+5": 1.38, "+5/+4": 1.93, "+4/+3": 2.62, "+3/+2": 2.69, "+2/0": 3.35}, "PBEsol": {"+6/+5": 1.4, "+5/+4": 1.82, "+4/+3": 2.31, "+3/0": 2.83}, "HSE06": {"+6/+5": 1.94, "+5/+4": 2.68, "+4/+3": 3.33, "+3/+2": 3.48, "+2/0": 4.06}, "DD-PBE0": {"+6/+5": 2.49, "+5/+4": 3.28, "+4/+3": 3.96, "+3/+2": 4.04, "+2/0": 4.71}}, "methods_agree_on": {"the_stablest_charge": false, "the_sign_from_its_crystal": true, "the_sign_from_the_free_atom": true}, "by_charge": {"0": {"mean_from_its_crystal_eV": {"r²SCAN": 5.07, "r²SCAN+rVV10": 4.93, "PBEsol": 4.79}, "mean_from_the_free_atom_eV": {"r²SCAN": -2.85, "r²SCAN+rVV10": -3.42, "PBEsol": -4.36, "HSE06": -2.44, "DD-PBE0": -2.37}, "r²SCAN_lowest_sites": {"cell 1": {"from_its_crystal_eV": 5.4, "film's_bonds_changed": {"broken": {"Al–O": 4, "La–O": 3}, "made": {"Al–O": 3, "La–O": 8}}, "neighbours_Å": "O 1.85, O 1.97, O 2.19", "guest's_Bader_charge_e": 0.26, "cell's_moment_μB": 0, "highest_filled_level": {"over_the_film's_valence_edge_eV": 2.51, "share_on_the_guest": 0.49}, "lowest_empty_level": {"over_the_film's_valence_edge_eV": 3.93, "share_on_the_guest": 0.53}, "atoms_within_3.6_Å_of_the_guest_xyz": "O -1.28 0.08 -1.34; O 0.98 -0.01 1.71; O 2.02 0.16 -0.81; Al -0.69 -0.56 2.39; Al 2.15 -1.17 -2.00; La 0.11 2.54 1.87; Al 2.38 1.88 -1.25; O 1.24 -2.62 -1.57; Al -2.49 -1.07 -2.10; O 2.55 2.40 0.45; Al -2.70 0.93 2.17; O -0.98 0.94 3.33"}, "cell 2": {"from_its_crystal_eV": 4.74, "film's_bonds_changed": {"broken": {"Al–O": 2, "La–O": 13}, "made": {"Al–O": 1, "La–O": 6}}, "neighbours_Å": "O 1.82, O 1.95, O 2.09, Al 2.63", "guest's_Bader_charge_e": 0.36, "cell's_moment_μB": 0, "highest_filled_level": {"over_the_film's_valence_edge_eV": 2.45, "share_on_the_guest": 0.55}, "lowest_empty_level": {"over_the_film's_valence_edge_eV": 4.15, "share_on_the_guest": 0.35}}}}, "+1": {"mean_from_its_crystal_eV": {"r²SCAN": 3.83, "r²SCAN+rVV10": 3.65, "PBEsol": 3.87}, "mean_from_the_free_atom_eV": {"r²SCAN": -4.1, "r²SCAN+rVV10": -4.71, "PBEsol": -5.28, "HSE06": -3.75, "DD-PBE0": -3.78}, "r²SCAN_lowest_sites": {"cell 1": {"charge_correction_in_that_eV": 0.1, "film's_bonds_changed": {"broken": {"Al–O": 5, "La–O": 2}, "made": {"Al–O": 4, "La–O": 3}}, "neighbours_Å": "O 1.95, O 2.00, O 2.08, O 2.14, La 3.05", "guest's_Bader_charge_e": 0.95, "cell's_moment_μB": 1.0, "guest's_Hirshfeld_moment_μB": 0.77, "highest_filled_level": {"over_the_film's_valence_edge_eV": 2.72, "share_on_the_guest": 0.47}, "lowest_empty_level": {"over_the_film's_valence_edge_eV": 3.85, "share_on_the_guest": 0.56}, "atoms_within_3.6_Å_of_the_guest_xyz": "O -1.10 0.07 -1.61; O -1.39 -0.95 1.08; O 1.04 0.00 1.80; O 1.90 0.09 -0.98; Al -2.01 0.67 1.57; La 0.28 2.52 1.70; Al 2.41 1.79 -1.33; Al 0.13 -0.46 3.26; Al 2.27 -1.23 -2.17; Al -2.31 -1.12 -2.27; La -2.55 2.12 -1.00; O 2.56 2.35 0.37; O -1.26 0.62 3.22; O 1.35 -2.71 -1.82; O -1.78 -2.62 -1.58"}, "cell 2": {"from_its_crystal_eV": 3.65, "charge_correction_in_that_eV": 0.15, "film's_bonds_changed": {"broken": {"Al–O": 2, "La–O": 10}, "made": {"Al–O": 3, "La–O": 11}}, "neighbours_Å": "O 2.01, O 2.05, O 2.11, O 2.21, La 3.80", "guest's_Bader_charge_e": 0.92, "cell's_moment_μB": 3.0, "guest's_Hirshfeld_moment_μB": 2.03, "highest_filled_level": {"over_the_film's_valence_edge_eV": 2.68, "share_on_the_guest": 0.61}}}}, "+2": {"mean_from_its_crystal_eV": {"r²SCAN": 2.5, "r²SCAN+rVV10": 2.3, "PBEsol": 2.84}, "mean_from_the_free_atom_eV": {"r²SCAN": -5.43, "r²SCAN+rVV10": -6.05, "PBEsol": -6.31, "HSE06": -5.35, "DD-PBE0": -5.5}, "r²SCAN_lowest_sites": {"cell 1": {"from_its_crystal_eV": 2.44, "charge_correction_in_that_eV": 0.27, "film's_bonds_changed": {"broken": {"Al–O": 1, "La–O": 9}, "made": {"La–O": 12}}, "neighbours_Å": "O 2.09, O 2.09, O 2.13, O 2.20, O 2.28", "guest's_Bader_charge_e": 1.46, "cell's_moment_μB": 4.0, "guest's_Hirshfeld_moment_μB": 2.72, "highest_filled_level": {"over_the_film's_valence_edge_eV": 2.24, "share_on_the_guest": 0.6}, "atoms_within_3.6_Å_of_the_guest_xyz": "O -0.07 -1.76 -1.13; O 0.52 -0.77 1.87; O -0.39 1.77 1.12; O -0.33 0.92 -1.97; O -2.27 -0.19 -0.08; La -1.79 2.60 -0.55; Al 2.15 -1.39 2.06; Al 1.06 1.81 -2.59; La 1.81 2.31 1.62; La -2.04 -0.75 -2.57; La -1.60 -1.60 2.55; O 1.61 2.77 -1.21; Al -0.95 -3.24 -0.75"}, "cell 2": {"from_its_crystal_eV": 2.56, "charge_correction_in_that_eV": 0.44, "film's_bonds_changed": {"broken": {"La–O": 4}, "made": {"La–O": 4}}, "guest's_Bader_charge_e": 1.38, "cell's_moment_μB": 2.0, "guest's_Hirshfeld_moment_μB": 1.38, "highest_filled_level": {"over_the_film's_valence_edge_eV": 2.2, "share_on_the_guest": 0.58}, "lowest_empty_level": {"over_the_film's_valence_edge_eV": 3.58, "share_on_the_guest": 0.37}}}}, "+3": {"mean_from_its_crystal_eV": {"r²SCAN+rVV10": 1.65, "PBEsol": 1.72}, "mean_from_the_free_atom_eV": {"r²SCAN": -6.06, "r²SCAN+rVV10": -6.71, "PBEsol": -7.43, "HSE06": -6.23, "DD-PBE0": -6.39}, "r²SCAN_lowest_sites": {"cell 1": {"charge_correction_in_that_eV": 0.7, "film's_bonds_changed": {"broken": {"La–O": 5}, "made": {"La–O": 6}}, "guest's_Bader_charge_e": 1.83, "cell's_moment_μB": 1.0, "guest's_Hirshfeld_moment_μB": 0.67, "highest_filled_level": {"over_the_film's_valence_edge_eV": 2.06, "share_on_the_guest": 0.56}, "lowest_empty_level": {"over_the_film's_valence_edge_eV": 3.37, "share_on_the_guest": 0.47}, "atoms_within_3.6_Å_of_the_guest_xyz": "O 1.31 1.16 0.65; O 0.54 -1.68 0.87; O -0.56 -1.19 -1.46; O -1.33 1.14 -0.90; La 2.07 -1.02 -1.81; La -1.08 -1.42 2.67; O 0.60 0.12 3.27; Al 1.74 1.26 2.54; O -2.36 -2.25 0.71; O 1.58 1.12 -2.71; La -3.01 -0.84 -1.35; Al -2.52 2.39 -0.47"}, "cell 2": {"from_its_crystal_eV": 1.81, "charge_correction_in_that_eV": 0.82, "film's_bonds_changed": {"broken": {"Al–O": 1, "La–O": 19}, "made": {"Al–O": 1, "La–O": 11}}, "guest's_Bader_charge_e": 1.82, "cell's_moment_μB": 1.0, "guest's_Hirshfeld_moment_μB": 0.72, "highest_filled_level": {"over_the_film's_valence_edge_eV": 2.4, "share_on_the_guest": 0.58}}}}, "+4": {"mean_from_its_crystal_eV": {"r²SCAN": 1.31, "r²SCAN+rVV10": 1.06, "PBEsol": 1.22}, "mean_from_the_free_atom_eV": {"r²SCAN": -6.62, "r²SCAN+rVV10": -7.29, "PBEsol": -7.93, "HSE06": -6.96, "DD-PBE0": -7.21}, "r²SCAN_lowest_sites": {"cell 1": {"from_its_crystal_eV": 1.57, "charge_correction_in_that_eV": 1.35, "film's_bonds_changed": {"broken": {"La–O": 5}, "made": {"La–O": 7}}, "guest's_Bader_charge_e": 2.19, "cell's_moment_μB": 0, "highest_filled_level": {"over_the_film's_valence_edge_eV": 0.66, "share_on_the_guest": 0.56}, "lowest_empty_level": {"over_the_film's_valence_edge_eV": 2.68, "share_on_the_guest": 0.5}}, "cell 2": {"from_its_crystal_eV": 1.04, "charge_correction_in_that_eV": 1.49, "film's_bonds_changed": {"broken": {"Al–O": 1, "La–O": 18}, "made": {"Al–O": 1, "La–O": 12}}, "neighbours_Å": "O 1.88, O 1.95, O 1.97, O 1.99, O 2.19, O 2.87", "guest's_Bader_charge_e": 2.3, "cell's_moment_μB": 2.0, "guest's_Hirshfeld_moment_μB": 1.35, "highest_filled_level": {"over_the_film's_valence_edge_eV": 1.92, "share_on_the_guest": 0.58}}}}, "+5": {"mean_from_its_crystal_eV": {"r²SCAN": 1.43, "r²SCAN+rVV10": 1.16, "PBEsol": 1.2}, "mean_from_the_free_atom_eV": {"r²SCAN": -6.5, "r²SCAN+rVV10": -7.19, "PBEsol": -7.94, "HSE06": -7.04, "DD-PBE0": -7.33}, "r²SCAN_lowest_sites": {"cell 1": {"from_its_crystal_eV": 1.87, "charge_correction_in_that_eV": 2.38, "film's_bonds_changed": {"broken": {"Al–O": 1, "La–O": 10}, "made": {"La–O": 8}}, "neighbours_Å": "O 1.87, O 1.89, O 1.94, O 2.10, O 2.12, O 2.13", "guest's_Bader_charge_e": 2.79, "cell's_moment_μB": 1.0, "guest's_Hirshfeld_moment_μB": 0.67, "highest_filled_level": {"over_the_film's_valence_edge_eV": 1.2, "share_on_the_guest": 0.53}, "lowest_empty_level": {"over_the_film's_valence_edge_eV": 2.33, "share_on_the_guest": 0.53}}, "cell 2": {"from_its_crystal_eV": 0.99, "charge_correction_in_that_eV": 2.45, "film's_bonds_changed": {"broken": {"Al–O": 1, "La–O": 17}, "made": {"Al–O": 1, "La–O": 13}}, "neighbours_Å": "O 1.77, O 1.93, O 1.94, O 1.94, O 2.05", "guest's_Bader_charge_e": 2.69, "cell's_moment_μB": 1.0, "guest's_Hirshfeld_moment_μB": 0.73, "highest_filled_level": {"over_the_film's_valence_edge_eV": 1.22, "share_on_the_guest": 0.59}, "lowest_empty_level": {"over_the_film's_valence_edge_eV": 2.55, "share_on_the_guest": 0.49}, "atoms_within_3.6_Å_of_the_guest_xyz": "O -0.57 -1.68 0.06; O -0.17 0.70 -1.79; O 1.90 0.19 -0.33; O 0.28 1.19 1.51; O -1.90 0.72 0.27; Al -1.46 1.27 1.92; O 1.73 -1.43 1.89; Al 2.91 -0.74 0.78; Al 0.01 -0.38 -3.21; O 0.46 -1.99 -2.71; La -3.18 -1.38 0.62; La -2.40 1.98 -1.80; O -2.18 -0.04 2.86"}}}, "+6": {"mean_from_its_crystal_eV": {"r²SCAN": 2.12, "r²SCAN+rVV10": 1.81, "PBEsol": 1.61}, "mean_from_the_free_atom_eV": {"r²SCAN": -5.81, "r²SCAN+rVV10": -6.54, "PBEsol": -7.53, "HSE06": -6.38, "DD-PBE0": -6.67}, "r²SCAN_lowest_sites": {"cell 1": {"from_its_crystal_eV": 2.36, "charge_correction_in_that_eV": 3.43, "film's_bonds_changed": {"broken": {"Al–O": 1, "La–O": 10}, "made": {"La–O": 8}}, "neighbours_Å": "O 1.83, O 1.83, O 1.88, O 1.98, O 2.07, O 2.09", "guest's_Bader_charge_e": 3.14, "cell's_moment_μB": 0, "lowest_empty_level": {"over_the_film's_valence_edge_eV": 1.7, "share_on_the_guest": 0.54}, "atoms_within_3.6_Å_of_the_guest_xyz": "O -0.21 -1.75 0.49; O 1.67 0.18 0.73; O 0.74 -0.02 -1.72; O -0.20 1.97 -0.10; O -1.07 0.24 1.76; O -1.84 -0.24 -0.95; La -2.62 2.00 -0.86; La 2.12 -2.12 1.64; Al -2.32 -1.44 -2.17; O 1.67 -2.88 -1.06; Al -0.46 3.30 1.11; La 3.07 0.76 -1.63"}, "cell 2": {"from_its_crystal_eV": 1.87, "charge_correction_in_that_eV": 3.62, "film's_bonds_changed": {"broken": {"Al–O": 1, "La–O": 18}, "made": {"Al–O": 1, "La–O": 12}}, "guest's_Bader_charge_e": 3.06, "cell's_moment_μB": 0, "lowest_empty_level": {"over_the_film's_valence_edge_eV": 1.34, "share_on_the_guest": 0.58}, "atoms_within_3.6_Å_of_the_guest_xyz": "O -0.60 -1.65 0.03; O 1.82 0.21 -0.28; O -0.23 0.61 -1.75; O 0.13 1.02 1.57; O -1.89 0.65 0.21; O 1.58 -1.40 1.80; Al -1.62 1.23 1.89; Al 2.88 -0.81 0.78; Al -0.08 -0.43 -3.25; O 0.37 -2.04 -2.74"}}}}, "doubts": ["Some of these results are doubtful; see the notes after them."], "notes_on_the_results": {"doubts": ["At charge +2 in cell 1, in PBEsol, much of the spin lies in the film, away from the guest."]}, "run_times": ["the guest's starting places, by geometry alone, 2 runs: 16 to 18 s each on 4 vCPUs (Intel Xeon).", "relaxations with a learned potential, and not DFT, 28 runs (106 atoms): 6 to 24 s each on one shared H100.", "relaxations at each charge, in r²SCAN at the searches' cutoff, in our DFT code, 2 runs (106 atoms): 391 to 405 s each on one H100.", "relaxations at each charge, in r²SCAN at the searches' cutoff, in our DFT code, 15 runs (106 atoms): 441 to 3,159 s each on 4 vCPUs (AMD EPYC, AMD EPYC 9755).", "relaxations of the film with the guest taken out, in r²SCAN at the searches' cutoff, in our DFT code, 8 runs (105 atoms): 205 to 2,022 s each on 4 vCPUs (AMD EPYC 9755).", "single points in r²SCAN, with the search for lower states, in our DFT code, 8 runs (105 atoms): 71 to 459 s each on 8 vCPUs (AMD EPYC 9755).", "single points in r²SCAN, then r²SCAN+rVV10, then PBEsol, with the search for lower states, in our DFT code, 16 runs (105 to 106 atoms): 85 to 547 s each on 8 vCPUs (AMD EPYC, AMD EPYC 9755, Intel Xeon, Intel Xeon 6975P-C).", "single points in HSE06, then DD-PBE0, with the search for lower states, in our DFT code, 2 runs (105 atoms): 16 to 19 s each on one H200.", "single points in HSE06, then DD-PBE0, with the search for lower states, in our DFT code, 14 runs (106 atoms): 20 to 59 s each on one H100.", "the free atom in r²SCAN, in our DFT code (1 atoms): 44 s on 8 vCPUs (AMD EPYC).", "the free atom in r²SCAN+rVV10, in our DFT code (1 atoms): 45 s on 8 vCPUs (AMD EPYC).", "the free atom in PBEsol, in our DFT code (1 atoms): 18 s on 8 vCPUs (AMD EPYC).", "the free atom in HSE06, in our DFT code (1 atoms): 46 s on 8 vCPUs (AMD EPYC).", "the free atom in DD-PBE0, in our DFT code (1 atoms): 140 s on 8 vCPUs (Intel Xeon).", "the guest's own crystal, relaxed in r²SCAN, in our DFT code (1 atoms): 10 s on 8 vCPUs (AMD EPYC).", "the guest's own crystal, relaxed in r²SCAN+rVV10, in our DFT code (1 atoms): 9 s on 8 vCPUs (AMD EPYC).", "the guest's own crystal, relaxed in PBEsol, in our DFT code (1 atoms): 8 s on 8 vCPUs (AMD EPYC)."]}